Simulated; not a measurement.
{"formula": "Ca2Ge", "space_group": "Pnma", "property": "point defect", "of": {"defect": "Na on Ca's site", "site": ["Ca", "4c", 0.0188, 0.25, 0.1768]}, "method": {"name": "HSE06 supercell at one k-point, with the atoms held where r²SCAN left them after a search in PBEsol, and corrected for its size", "program": "VASP 6.6.1, with our DFT code for the band gap and the permittivities, and pydefect 0.10.1 for the correction", "known_error": "Only two deep acceptors' levels were checked, which were 0.06 and 0.13 eV deeper than measured."}, "notes": ["Charges from +1 to −1 were calculated, in a supercell of 48 atoms whose images lie 11.8 Å apart. There, at one mean-value k-point, away from Γ, VASP relaxed nine defect structures with PBEsol, and then, with r²SCAN, the best at each charge that the defect held. A relaxation stops, often at its first step in the second functional, once it is predicted to gain under 4 meV more in the first or 8 meV in the second, and that gain is counted. One that runs out of steps may have up to 50 meV left. The size correction (after Kumagai and Oba) uses a static permittivity of 23 to 27 by axis. Of two sites it is on the one that is lowest at a charge of −1, by 0.00 eV in PBEsol. Its other charges were started only there, and on another site its levels may differ.", "Only the nearest neighbours are listed, so longer bonds may be left out.", "A shallow level's depth isn't the hybrid's own, since the model takes its mass and permittivity from the study in r²SCAN."], "caution": "Some of these results are doubtful; see the notes after them.", "structure": {"cell": {"a": 7.654, "b": 4.832, "c": 9.015}, "sites": [["Ca", "4c", 0.0188, 0.25, 0.1768], ["Ca", "4c", 0.1531, 0.25, 0.5757], ["Ge", "4c", 0.2536, 0.25, 0.8966]], "relaxed_in": "r²SCAN", "starting_structure": "a calculated one from the Materials Project"}, "values": {"host_band_gap_eV": 0.74, "stable_charges": [0, -1], "transition_levels": [{"charges": "0/-1", "above_valence_band_eV": 0.0, "below_conduction_band_eV": 0.74, "kind": "shallow acceptor"}]}, "ground_state": {"method": "r²SCAN", "program": "our DFT code", "energy_above_hull_meV_per_atom": 0, "magnetic_order": "none"}, "notes_on_the_results": {"notes": ["VASP then ran HSE06 on two of the defect's structures and on the perfect cell, with the atoms held. Those are the states that were stable in r²SCAN or might become so, and the hybrid hasn't tested any other charge. The valence-band top is the perfect cell's highest level, moved by r²SCAN's step from its k-point to the true top, and the gap of 0.7 eV is HSE06's by our DFT code.", "As the Fermi level rises through the gap, the defect's charge goes from 0 to −1. (0/−1) is shallow: no deeper state of its hole was found, and a hydrogen-like model with a calculated band mass of 0.39 free-electron masses binds it by under 0.01 eV. No positive state was found to be stable in the gap.", "Counting from the valence-band top, the study from r²SCAN's energies, in the same gap, has (0/−1) shallow, under 0.01 eV from the valence-band top by a hydrogen-like model.", "At a charge of −1, it has 5 Ge at 3.13 to 3.75 Å and 6 Ca at 3.48 to 3.80 Å, where Ca had 5 Ge at 3.10 to 3.58 Å and 6 Ca at 3.54 to 3.74 Å.", "In HSE06 some of the charge is in a band at a charge of 0, so that state is left out.", "These further numbers aren't settled. A state at a charge of 0 isn't counted, since some of the charge is in a band. If it is counted, then by HSE06's own states, at 0 and −1, (0/−1) lies 0.09 eV above the valence-band top. The energy of so spread a hole depends on the cell. At its one k-point, the perfect crystal's highest filled level lies 0.12 eV below the valence-band top, and the hole gains up to 0.10 eV by exchange with itself.", "Another form of this crystal is 1 meV per atom lower, so this one may be unstable to a distortion that this supercell can't hold.", "The remaining notes are on the crystal's structure and ground state.", "At its size, the gap in r²SCAN is typically 20 to 40% too narrow, by our tests, and can be under half the real one."]}, "run_times": {"this_property": ["Our DFT code, r²SCAN single point (12 atoms, 45 k-points): 9 s on 4 vCPUs (AMD EPYC).", "Our DFT code, HSE06 single point with band energies (12 atoms, 54 k-points, bands at 3 k-points): 2.9 min on 16 vCPUs (AMD EPYC).", "Our DFT code, r²SCAN single point with band energies (12 atoms, 72 k-points, bands at 4 k-points): 10 s on 4 vCPUs (AMD EPYC).", "Our DFT code, r²SCAN DFPT Γ-point phonons, permittivity and Born charges with their ground state (12 atoms, 120 k-points, further k-points of its own for the field's response): 1.8 min on 16 vCPUs (AMD EPYC).", "pydefect, finite-size charge corrections, 9 runs: 2 to 3 s each on 4 vCPUs, summing to 19 s.", "Its runs, timed or not, include those on the perfect crystal, and the semilocal search for the defect's structures."]}}